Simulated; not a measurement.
{"formula": "Na2BeSiO4", "space_group": "P2_1/c", "property": "dielectric response", "method": {"name": "r²SCAN perturbation theory, at 0 K", "program": "dft", "known_error": "In our tests against measurements, in r²SCAN, electronic permittivities of main-group and closed-shell compounds were typically 4% too high (65 crystals), and static ones under 20 were 4% off (85, mostly measured at room temperature)."}, "notes": ["The indices and the reflectance, at normal incidence, hold well below the gap and above the vibrations, and the polarisability is by Clausius and Mossotti's relation. A single permittivity is a mean over directions, and the single index and the reflectance follow from the mean electronic permittivity. The principal indices are listed lowest first, and the birefringence is their spread.", "Tensors have x along a and y in the plane of a and b, and a Born tensor is that of the atom at its site's listed position, with a row for each direction of the field. An element's sites are numbered in the structure's order.", "The listed frequencies are harmonic, at Γ and transverse, with each degenerate set given once. Stability away from Γ wasn't calculated.", "The remaining notes are on the crystal's structure and ground state.", "The gap in r²SCAN is typically 20 to 30% too narrow, by our tests."], "values": {"static_permittivity": 6.54, "electronic_permittivity": 2.49, "ionic_permittivity": 4.04, "refractive_index": 1.58, "principal_refractive_indices": [1.572, 1.582, 1.582], "birefringence": 0.011, "reflectance_below_the_gap": 0.05, "electronic_polarisability_Å3_per_formula_unit": 6.8, "static_permittivity_tensor": [[4.87, 0, 0.24], [0, 7.08, 0], [0.24, 0, 7.66]], "electronic_permittivity_tensor": [[2.47, 0, 0.01], [0, 2.5, 0], [0.01, 0, 2.5]], "born_charges_e": [{"site": "Na1", "mean": 1.03, "tensor": [[1.06, -0.01, 0], [-0.03, 1.01, -0.02], [0.02, -0.01, 1.02]]}, {"site": "Na2", "mean": 1.08, "tensor": [[1.08, 0.01, 0], [0.02, 1.07, 0.05], [-0.01, 0.02, 1.08]]}, {"site": "Be", "mean": 1.86, "tensor": [[1.76, 0.04, 0.05], [-0.17, 1.88, -0.14], [-0.1, -0.16, 1.93]]}, {"site": "Si", "mean": 2.9, "tensor": [[2.97, -0.07, -0.07], [0.05, 2.88, 0.02], [0.06, 0.01, 2.84]]}, {"site": "O1", "mean": -1.64, "tensor": [[-2.1, 0.17, 0.13], [0.16, -1.43, -0.02], [0.11, -0.03, -1.41]]}, {"site": "O2", "mean": -1.72, "tensor": [[-1.6, -0.36, -0.08], [-0.45, -2.22, -0.23], [-0.12, -0.25, -1.33]]}, {"site": "O3", "mean": -1.71, "tensor": [[-1.61, 0.05, 0.38], [-0.01, -1.3, 0.06], [0.46, 0.06, -2.23]]}, {"site": "O4", "mean": -1.79, "tensor": [[-1.57, 0.44, -0.41], [0.44, -1.91, 0.22], [-0.42, 0.21, -1.9]]}], "infrared_active_frequencies_cm-1": [105, 128, 135, 165, 168, 169, 181, 184, 190, 196, 204, 204, 228, 256, 256, 283, 292, 293, 308, 320, 340, 370, 392, 434, 457, 460, 490, 503, 530, 539, 590, 695, 706, 711, 734, 761, 843, 886, 903, 915, 939, 940, 947, 972, 974], "permittivity_that_each_adds": [0.0, 0.0, 0.01, 0.83, 0.17, 0.14, 0.02, 0.42, 0.1, 0.24, 0.04, 0.01, 0.1, 0.0, 0.08, 0.13, 0.26, 0.02, 0.0, 0.01, 0.0, 0.0, 0.01, 0.01, 0.02, 0.03, 0.1, 0.06, 0.13, 0.09, 0.09, 0.12, 0.04, 0.14, 0.0, 0.07, 0.0, 0.1, 0.06, 0.08, 0.0, 0.08, 0.21, 0.01, 0.0], "other_optical_frequencies_cm-1": [118, 120, 133, 141, 155, 161, 170, 187, 194, 201, 206, 206, 218, 222, 242, 247, 250, 261, 290, 294, 299, 316, 338, 342, 400, 416, 438, 462, 485, 506, 530, 545, 549, 575, 586, 588, 745, 790, 799, 816, 893, 909, 911, 932, 956, 983, 1033, 1053], "highest_polar_longitudinal_frequency_cm-1": 1090}, "structure": {"cell": {"a": 7.023, "b": 4.938, "c": 9.896, "beta": 90.03}, "sites": [["Na", "4e", 0.0015, 0.2097, 0.1102], ["Na", "4e", 0.2642, 0.6837, 0.1397], ["Be", "4e", 0.499, 0.6582, 0.412], ["Si", "4e", 0.278, 0.156, 0.3419], ["O", "4e", 0.0605, 0.2354, 0.3756], ["O", "4e", 0.3143, 0.6635, 0.8787], ["O", "4e", 0.3174, 0.207, 0.1807], ["O", "4e", 0.4385, 0.168, 0.9254]], "relaxed_in": "r²SCAN", "starting_structure": "a calculated one from the Materials Project"}, "ground_state": {"method": "r²SCAN", "program": "dft", "energy_above_hull_meV_per_atom": 0, "magnetic_order": "none"}, "notes_on_the_results": {"notes": ["Of the 4.04 that the ions add to the mean permittivity, 0.83 comes from the vibration at 165 cm⁻¹ (kinetic energy 75% Na and 19% O) and 0.42 from that at 184 cm⁻¹ (61% Na, 24% O and 11% Si). The polar vibrations' mean frequency, weighted by what each adds and taken over inverse squares, is 230 cm⁻¹.", "The lowest optical vibration's kinetic energy is 53% Na and 40% O, and the highest one's 64% O and 30% Si.", "The structure's symmetry forbids piezoelectricity."]}, "run_times": {"this_property": ["r²SCAN DFPT Γ-point phonons, permittivity and Born charges with their ground state (32 atoms, 32 k-points, further k-points of its own for the field's response): 40 s on 16 vCPUs (AMD EPYC)."]}}